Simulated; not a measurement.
{"property": "capture of carriers at a defect's level", "host": "hafnon, HfSiO₄", "formula": "HfSiO4", "space_group": "I4_1/amd", "defect": "Mn on a site of Hf", "symbol": "Mn_Hf", "level": "(+1/0)", "series": ["Capture at the levels of Mn_Hf in hafnon, HfSiO₄", "Capture at the (+1/0) level of Mn_Hf in hafnon, HfSiO₄, alone and with a neighbouring defect", "Capture at the (+1/0) level of defects on a site of Hf in hafnon, HfSiO₄", "Capture at the (+1/0) level of Mn on a cation's site, in several hosts"], "method": "Every value is calculated by DFT, and not measured, in our plane-wave PAW DFT code. Each is under its method's name: the screened hybrid HSE06; DD-r²SCAN, which is r²SCAN with a share of 1/ε∞ = 0.269 of unscreened exact exchange; the middle-range hybrid HISS; or plain r²SCAN, whose gap is too narrow. The cell has 180 sites, on r²SCAN's lattice, with one mean-value k-point and smooth cutoffs centred on 510 eV (HSE06 and HISS) and 540 eV (DD-r²SCAN and r²SCAN). Each charge's start came from a search of many sites, shapes and spins in r²SCAN and HSE06. HSE06 relaxed those starts. To find two states that a downhill path joins, one charge's structure is then given the other charge and relaxed. Each method relaxed both states at those spins, and followed each along the line through the minima, with closed shells kept unpolarised. Lower electronic states were searched for at both minima's structures, and not at the other points. The points take a looser SCF tolerance than the default, which moved a test's energy by under 0.2 meV. Where the carrier leaves its orbital on the defect, the difference of the two curves is extended as a straight line. Levels have Kumagai and Oba's correction (Phys. Rev. B 89, 195205), and count from that method's own band edges. The ions beyond the cell are added, as a second vibration that a point charge displaces, to the relaxation energies, Huang–Rhys factors, light, barriers and cross-sections. Cross-sections follow Alkauskas, Yan and Van de Walle (Phys. Rev. B 90, 075202), on each method's anharmonic curves. All take HSE06's electron–phonon coupling with the bands within 26 meV of the edge, uncorrected for the cell's charge, and a point charge's Sommerfeld factor at HSE06's harmonic mean mass. That analysis is by our own code. There is no spin–orbit coupling, dispersion term, vibrational entropy or narrowing of the gap by vibrations.", "lab_check": {"result": "This kind missed most of the marks that were set before it was compared with measurements. Only its levels passed. The figures are HSE06's, mostly for Si, Ge and GaN, and no gate oxide or silicon nitride was checked.", "levels": "Passed in HSE06 and DD-r²SCAN, and missed in the other two. 55 of 57 were found, and missed by 0.13 eV on average (10% of the gap), and by up to 0.67. DD-r²SCAN's missed by 0.13, HISS's by 0.18 and r²SCAN's by 0.28. Differences within a host missed by 0.14 eV, which is 90% of their mean size, though those over 0.2 eV had the right sign in 93% of pairs. The only three in oxides (Ga₂O₃ and ZnO) were all about 0.4 eV too shallow (34 to 71% of their depth). HSE06's gaps of GaN and AlN are 8% too narrow, and the other hybrids' 5 to 16% too wide. Oxides' gaps may be further off.", "relaxation_energies": "Missed. 20 were too large by 0.17 eV on average (53% of the measured mean), as an offset and not a factor, and the other hybrids' were larger still. In GaN about 0.07 eV of that comes from how the measured ones are defined. Changes within a host were good to 28%, and those over 0.1 eV had the right sign in 96% of pairs. Ten phonon energies were 37% too low, largely as they leave out the ions beyond the cell.", "light": "Missed. All 16 energies were too low, by 0.45 eV on average (17%; DD-r²SCAN's missed by 12% and HISS's by 11%) and by up to 1.3 in ZnO, though changes over 0.2 eV within a host all had the right sign. Ten widths in GaN were within 11% on average, but their order was unreliable.", "cross_sections": "Missed badly. 30 of 44 got a value. The 16 that release under three times their relaxation energy were off by a median factor of 10, and by up to 10⁵. The other 14 were off by a median factor of about 6,000, and by up to 10¹⁰ or more, nearly all too low, as were all 7 at attractive centres.", "barriers": "Missed. The cross-sections' own had a value for only 11, which missed by 0.02 eV on average, or as much as their size. Of the 16 classical barriers on the curves, 8 were under 0.1 eV, and the rest were 0.12 to 2.3 eV. So a high barrier or a small cross-section here doesn't show that the real capture is slow."}, "known_error": "A random sample, of 69 levels of 25 defects, was repeated in HSE06 in a cell about twice as large, at one k-point. In gaps over 2 eV the levels moved by 0.3% of the gap on average, the relaxation energies by 1.5% of their mean and the barriers by 5% of theirs. In narrower gaps those were 1.3%, 7% and 27%, the last mostly in a few cases. Cross-sections typically moved under twofold, but at worst by over 10⁵ (in Ge). By the later, fuller set of those repeats, about one in nine distances between the minima, and one in seven Huang–Rhys factors, moved by 10% or more. Searching 26 crossings in all coordinates changed their barriers by about 20% of their mean, and lowered 5 by over 0.1 eV. In a small cell, VASP's HSE06 repeated 172 sums of the two relaxation energies to 0.3% of their mean in the wider gaps, and to 0.5% in the narrower. In one more it ended in another electronic state, and was 55% higher. A barrier that rests on an extended curve is rough. Searching 47 defects again, with three times the random moves, found a state that was over 0.1 eV lower at 5 of their 154 stable charges (3%), all in oxides.", "definitions": "Q is the mass-weighted distance along the straight line from the higher charge's minimum (x = 0) to the lower's (x = 1). A charge's relaxation energy is its energy at the other's structure above its own minimum. Its phonon energy is from the cell's curvature along Q about that minimum, and its Huang–Rhys factor counts the phonons in its relaxation. A barrier on the curves is the least classical energy at which the two states meet, with the carrier at its band's edge. Tunnelling or a crossing off the line can make a real activation energy far lower, and a repulsive centre's field adds to it. Marcus's is (released − λ)²/4λ, for the mean relaxation energy λ, where the two are within twofold. A capture is inverted if it releases more than the final charge's relaxation energy. Light's energies are vertical ones, between the level and that band's edge. They're given where they lie in the gap and both charges keep the carrier on the defect, and don't show that it glows. A width is at half height, for a Gaussian. It takes one vibration along the line for all those in the cell, and so is narrower than they would give wherever soft and stiff ones both take part. A cross-section is for direct capture by many phonons alone, into one final structure, and is the coefficient over √(3kT/m), with the density-of-states mass. It leaves out capture through excited or hydrogen-like states, other vibrations, Auger capture and light, so a real one can be far larger. The carrier is taken to be in its band, though many oxides trap holes by themselves. A host's atom between the sites, with an empty site beside it, has sometimes just swung aside by about 1 Å, with its bonds whole. A small v is a vacancy.", "notes_with_values_in_HSE06_unless_they_name_another_method": ["Some of these results are doubtful; see the notes after them."], "band_gap_eV": {"HSE06": 7.24, "DD-r²SCAN": 8.59, "HISS": 8.21, "r²SCAN": 5.99}, "level_above_valence_band_eV": {"HSE06": 0.59, "DD-r²SCAN": 1.35, "HISS": 1.13, "r²SCAN": 0.05}, "distance_between_the_minima_u½Å": {"HSE06": 2.45, "DD-r²SCAN": 2.76, "HISS": 2.78, "r²SCAN": 1.69}, "longest_move_of_an_atom_Å": {"HSE06": 0.13, "DD-r²SCAN": 0.15, "HISS": 0.16, "r²SCAN": 0.07}, "part_of_each_relaxation_energy_from_ions_beyond_the_cell_eV": 0.31, "states": [{"charge": 1, "net_spin_μB": 4, "structure_in_HSE06": "One Mn lies 0.46 Å from an 8-fold site of Hf, with 6 O at 1.88 to 2.10 Å.", "relaxation_is_a_rough_one_from_an_extended_curve_in": "r²SCAN", "relaxation_energy_eV": {"HSE06": 0.81, "DD-r²SCAN": 1.08, "HISS": 1.18, "r²SCAN": 0.55}, "phonon_energy_meV": {"HSE06": 30, "DD-r²SCAN": 32, "HISS": 33, "r²SCAN": 27}, "Huang_Rhys_factor": {"HSE06": 20.0, "DD-r²SCAN": 28.0, "HISS": 30.0, "r²SCAN": 12.0}}, {"charge": 0, "net_spin_μB": 3, "structure_in_HSE06": "One Mn lies 0.43 Å from an 8-fold site of Hf, with 6 O at 1.90 to 2.11 Å.", "relaxation_energy_eV": {"HSE06": 1.18, "DD-r²SCAN": 1.45, "HISS": 1.51, "r²SCAN": 0.66}, "phonon_energy_meV": {"HSE06": 36, "DD-r²SCAN": 37, "HISS": 38, "r²SCAN": 33}, "Huang_Rhys_factor": {"HSE06": 27.0, "DD-r²SCAN": 34.0, "HISS": 35.0, "r²SCAN": 14.0}}], "electron_capture": {"reaction": "Mn_Hf(+1) + e⁻ → Mn_Hf(0)", "centre": "attractive", "energy_released_eV": {"HSE06": 6.65, "DD-r²SCAN": 7.23, "HISS": 7.08, "r²SCAN": 5.94}, "barrier_rests_on_an_extended_curve_in": "HSE06, DD-r²SCAN and HISS", "barrier_on_the_curves_eV": {"HSE06": "over 2.5", "DD-r²SCAN": "over 2.5", "HISS": "over 2.5", "r²SCAN": "over 2.5"}, "Marcus's_barrier_eV": {"HSE06": "over 2.5", "DD-r²SCAN": "over 2.5", "HISS": "over 2.5", "r²SCAN": "over 2.5"}, "emitted_light_eV": {"HSE06": 5.47, "DD-r²SCAN": 5.78, "HISS": 5.57, "r²SCAN": 5.28}, "its_width_at_0_K_eV": {"HSE06": 0.59, "DD-r²SCAN": 0.62, "HISS": 0.63, "r²SCAN": 0.49}, "absorbed_light_that_frees_the_carrier_eV": {"DD-r²SCAN": 8.32}, "doubts_on_the_cross_section": "In HSE06 the capture releases over three times its relaxation energy, where one vibration gives far too little, and other routes usually take over. An attractive centre often captures much faster through its hydrogen-like states.", "direct_multiphonon_cross_section_at_300_K_cm²": {"HSE06": "under 1e-24", "DD-r²SCAN": "under 1e-24", "HISS": "under 1e-24", "r²SCAN": "under 1e-24"}, "in_HSE06": {"coupling_eV_per_u½Å": 0.0066, "coupling_taken_at": "Mn_Hf(0)", "Sommerfeld_factor_at_300_K": 23.0}}, "hole_capture": {"reaction": "Mn_Hf(0) + h⁺ → Mn_Hf(+1)", "centre": "neutral", "energy_released_eV": {"HSE06": 0.59, "DD-r²SCAN": 1.35, "HISS": 1.13, "r²SCAN": 0.05}, "barrier_rests_on_an_extended_curve_in": "r²SCAN", "barrier_on_the_curves_eV": {"HSE06": 0.02, "DD-r²SCAN": 0.04, "HISS": 0.0}, "Marcus's_barrier_eV": {"HSE06": 0.04, "DD-r²SCAN": 0.0, "HISS": 0.01, "r²SCAN": 0.13}, "emitted_light_eV": {"DD-r²SCAN": 0.27}, "absorbed_light_that_frees_the_carrier_eV": {"HSE06": 1.77, "DD-r²SCAN": 2.8, "HISS": 2.64, "r²SCAN": 0.71}, "doubts_on_the_cross_section": "The coupling along the line is very weak, as it is where symmetry forbids it, so other vibrations, or a band just past the edge, may carry the capture.", "direct_multiphonon_cross_section_at_300_K_cm²": {"HSE06": 3.1e-17, "DD-r²SCAN": 3.1e-17, "HISS": 7.1e-17, "r²SCAN": 3.2e-19}, "its_range_among_the_hybrids_in_decades": 0.4, "in_HSE06": {"coupling_eV_per_u½Å": 0.0013, "coupling_taken_at": "Mn_Hf(+1)", "Sommerfeld_factor_at_300_K": 1.0, "coefficient_at_300_K_cm³_per_s": 1.9e-10, "cross_section_cm²": {"150 K": 4.6e-17, "450 K": 2.4e-17}, "its_activation_energy_near_300_K_eV": -0.02}}, "agreement_between_methods": {"the_level_lies": {"in the gap's lower half": "HSE06, DD-r²SCAN, HISS and r²SCAN"}, "the_lower_barrier_on_the_curves_is": {"the hole's": "HSE06, DD-r²SCAN, HISS and r²SCAN"}, "the_electron's_capture_is": {"inverted": "HSE06, DD-r²SCAN, HISS and r²SCAN"}, "the_hole's_capture_is": {"not inverted": "HSE06, HISS and r²SCAN", "inverted": "DD-r²SCAN"}, "range_of_λ_among_the_hybrids_as_percent_of_its_mean": 29}, "atoms_in_HSE06": {"orbital_that_takes_the_carrier": "By Löwdin's projections at x = 0.5 and one k-point, which can make like atoms differ, it has 52% on O8 (mostly p) and 17% on O7 (mostly p), and 3% on the half of the atoms that is furthest from the defect.", "bonds_and_near_distances_that_change_most_Å_from_+1_to_0": ["Hf3–O8 2.161 → 2.003", "O10–Hf3 2.067 → 2.164", "Hf3–O9 2.176 → 2.266", "Hf2–O7 2.076 → 2.003", "Si2–O8 1.660 → 1.590", "Hf1–O5 2.311 → 2.273"], "columns": "atom | place at x = 0, in Å from the defect's middle | move to x = 1, in Å | moments at x = 0 and 1, in μB | Bader charges likewise", "nearest_atoms": ["Mn1 | 0.00 0.00 0.00 | -0.03 0.00 -0.02 | 2.99 3.01 | 2.12 2.13", "O1 | -0.02 -1.17 1.48 | -0.01 0.00 -0.01 | -0.04 -0.05 | -1.36 -1.36", "O2 | -0.03 1.17 1.48 | -0.01 0.00 -0.01 | -0.04 -0.05 | -1.36 -1.36", "O3 | 1.90 0.00 0.01 | -0.01 0.00 -0.01 | 0.02 0.01 | -1.42 -1.43", "O4 | -1.94 0.00 -0.05 | -0.01 0.00 0.05 | 0.03 0.01 | -1.43 -1.43", "O5 | -0.04 1.93 -0.82 | 0.01 0.03 0.02 | 0.02 0.01 | -1.48 -1.48", "O6 | -0.04 -1.93 -0.82 | 0.01 -0.03 0.02 | 0.02 0.01 | -1.48 -1.48", "Si1 | -0.03 0.00 2.64 | -0.01 0.00 -0.01 | 0.01 0.01 | 3.31 3.30", "O7 | 1.22 0.00 -2.47 | 0.04 0.00 -0.06 | 0.12 0.01 | -1.49 -1.53", "O8 | -1.32 0.00 -2.61 | -0.01 0.00 0.09 | 0.68 0.01 | -1.02 -1.53", "Hf1 | -0.04 3.31 1.03 | 0.00 -0.01 -0.01 | 0.00 0.00 | 2.85 2.84", "Si2 | 0.06 0.00 -3.53 | -0.09 0.00 0.08 | 0.02 0.00 | 3.31 3.31", "Hf2 | 3.23 0.00 -1.97 | -0.04 0.00 -0.01 | 0.01 0.00 | 2.86 2.85", "Hf3 | -3.38 0.00 -1.95 | 0.12 0.00 -0.03 | 0.01 0.00 | 2.85 2.85", "O9 | -4.42 0.00 -0.05 | 0.00 0.00 0.00 | 0.00 -0.01 | -1.53 -1.54", "O10 | -5.41 0.00 -2.35 | 0.02 0.00 0.00 | 0.00 0.00 | -1.52 -1.54"]}, "curves_in_HSE06": {"columns": "x | Q in u½Å | the cell's energy in eV above its own minimum, of Mn_Hf(+1) | of Mn_Hf(0). Brackets mark a point that the curve leaves out, as one charge's electrons are changing their state there or before it, and a dash one that wasn't obtained.", "points": ["-1.96 | -4.79 | 2.601 | (4.868)", "-1.44 | -3.53 | 1.401 | (3.502)", "-0.95 | -2.33 | 0.606 | (2.548)", "-0.48 | -1.19 | 0.153 | 1.849", "0.00 | 0.00 | 0.000 | 0.871", "0.25 | 0.61 | 0.038 | 0.500", "0.50 | 1.22 | 0.145 | 0.227", "0.75 | 1.84 | 0.307 | 0.058", "1.00 | 2.45 | 0.509 | 0.000", "1.39 | 3.40 | (0.853) | 0.150", "1.78 | 4.35 | – | 0.614", "2.16 | 5.28 | – | 1.415", "2.55 | 6.23 | – | 2.617"]}, "host_crystal": {"primitive_cell_Å": ["3.2906 3.2906 2.9854", "-3.2906 -3.2906 2.9854", "3.2906 -3.2906 -2.9854"], "supercell_matrix": [[3, 1, 1], [-1, 0, 2], [-2, -3, -2]], "nearest_image_Å": 13.7, "means_over_directions_in_r²SCAN": {"optical_permittivity": 3.72, "static_permittivity": 11.6, "mean_longitudinal_optical_phonon_meV": 95}, "masses_of_one_band_and_valley_in_HSE06": {"electron": {"density_of_states": 6.1, "harmonic_mean": 2.6}, "hole": {"density_of_states": 3.6, "harmonic_mean": 2.3}}}, "notes_on_the_results": {"notes_with_values_in_HSE06_unless_they_name_another_method": ["In the search for starts Mn_Hf(+1) had another spin within 0.1 eV, so its spin is undecided.", "In HSE06, DD-r²SCAN and HISS Mn_Hf(0) changes its electronic state on the way to the conduction band, probably as its remaining hole hops to the carrier's atom. Its curve is extended from before that change.", "In DD-r²SCAN the carrier moves to other atoms on the way to the valence band, and the curves follow it. Its first orbital might give a lower barrier."]}, "run_times": ["HSE06 relaxation and search for lower electronic states in our DFT code, 3 runs (180 atoms): 33 to 57 s each on one H100.", "HSE06 in our DFT code: both charges' relaxations, the points of both curves, and the searches for lower electronic states (180 atoms): 314 s on one H100.", "HSE06 relaxation of the perfect supercell, and band edges in the primitive cell, in our DFT code (180 atoms): 23 s on one H200.", "HSE06 electron–phonon couplings with the band edges in our DFT code (180 atoms): 361 s on one H100.", "DD-r²SCAN in our DFT code: both charges' relaxations, the points of both curves, and the searches for lower electronic states (180 atoms): 564 s on one H100.", "DD-r²SCAN relaxation of the perfect supercell, and band edges in the primitive cell, in our DFT code (180 atoms): 21 s on one H200.", "HISS in our DFT code: both charges' relaxations, the points of both curves, and the searches for lower electronic states (180 atoms): 711 s on one H100.", "HISS relaxation of the perfect supercell, and band edges in the primitive cell, in our DFT code (180 atoms): 57 s on one H200.", "r²SCAN in our DFT code: both charges' relaxations, the points of both curves, and the searches for lower electronic states (180 atoms): 1,669 s on 32 vCPUs (AMD EPYC 9755).", "r²SCAN relaxation of the perfect supercell, and band edges in the primitive cell, in our DFT code (180 atoms): 29 s on 32 vCPUs (AMD EPYC)."]}